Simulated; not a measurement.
{"formula": "Nd3Si2S8Br", "space_group": "C2/c", "property": "Bader charges", "method": {"name": "r²SCAN, with Bader's analysis of the density", "program": "our DFT code", "known_error": "In our tests on ten compounds of lanthanides with 4f in the core, our DFT code's charge on the lanthanide was 0.03 to 0.08 e higher than VASP's, and no other element's differed by more."}, "notes": ["A Bader charge is not an oxidation state: in a salt it's usually smaller, and in an alloy it also counts how the atoms share the space.", "Our own script averages the atoms' charges, and gives any maximum of the density on a bond between two like atoms of a non-metal or metalloid to those atoms.", "The remaining notes are on the crystal's structure and ground state.", "Nd is calculated as trivalent, with its 4f electrons held in the core, so their moment and levels are left out. Its PAW file is pslibrary's, regenerated with an added f projector that was set by agreement with VASP.", "The gap in r²SCAN is usually too narrow, but the 4f levels that are left out, above all Pr's and Tb's, can really lie inside a wide gap, and make the real one narrower still."], "values": {"mean_charges_e": {"Nd": 2.02, "Si": 2.74, "S": -1.35, "Br": -0.7}, "mean_basin_volumes_Å3": {"Nd": 19.1, "Si": 5.2, "S": 27.9, "Br": 37.5}}, "structure": {"cell": {"a": 15.751, "b": 7.724, "c": 10.954, "beta": 97.38}, "sites": [["Nd", "4e", 0, 0.1098, 0.25], ["Nd", "8f", 0.1959, 0.3782, 0.6844], ["Si", "8f", 0.1599, 0.0343, 0.0299], ["S", "8f", 0.0666, 0.1566, 0.5485], ["S", "8f", 0.1454, 0.2485, 0.1446], ["S", "8f", 0.1483, 0.0944, 0.8403], ["S", "8f", 0.2165, 0.4289, 0.4151], ["Br", "4e", 0, 0.5053, 0.25]], "relaxed_in": "r²SCAN", "starting_structure": "a measured one from the Crystallography Open Database"}, "ground_state": {"method": "r²SCAN", "program": "our DFT code", "energy_above_hull_meV_per_atom": 0, "magnetic_order_without_4f_moments": "none"}, "run_times": {"this_property": ["Our DFT code, r²SCAN single point with Bader charges (28 atoms, 72 k-points): 26 s on 16 vCPUs (AMD EPYC)."]}}